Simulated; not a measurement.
{"formula": "KNaI2", "space_group": "R-3m", "property": "relaxed structure and formation energy", "method": {"name": "r²SCAN+rVV10", "program": "our DFT code"}, "notes": ["A learned potential took the relaxation's first steps, and DFT finished it. No distortion of lower symmetry was looked for, except any that an order of spins or orbitals brings, so the crystal may be unstable against one.", "The values with spin–orbit coupling rest on a further run, with no atom moved. All the others leave it out. In our tests on six compounds, our DFT code and VASP differed by 0.01 eV per atom on average in the coupling's effect on the formation energy.", "The hull is built from a list of measured and predicted phases of these elements, in the same method. Most of those were relaxed by a learned potential and then loosely by DFT, which in a few left the potential's cell as it was.", "The formation energy is relative to bcc K, bcc Na and solid I₂.", "Our list of phases has no other structure of this formula, so none was compared.", "The gap of a halide in r²SCAN+rVV10 is typically 25 to 35% too narrow, by our tests.", "With spin–orbit coupling a gap in r²SCAN+rVV10 is usually too narrow, so it needn't be nearer the real one than the gap without."], "values": {"formation_energy_eV_per_atom": -1.574, "energy_above_hull_meV_per_atom": 9, "cohesive_energy_eV_per_atom": 2.81, "band_gap_eV": 4.46, "gap_is_direct": true, "least_direct_gap_eV": 4.46, "density_g_per_cm3": 3.49, "volume_Å3_per_atom": 37.6, "magnetic_order": "none", "formation_energy_with_spin_orbit_eV_per_atom": -1.559, "band_gap_with_spin_orbit_eV": 4.13, "least_direct_gap_with_spin_orbit_eV": 4.13, "dimensions_of_bonding": 3, "is_polar": false, "nearest_neighbours_Å": {"Na–I": 3.24, "K–I": 3.46}, "neighbours": {"K": "6 I at 3.46 Å [KI₆ octahedron, angles 86 to 94°]", "Na": "6 I at 3.24 Å [NaI₆ octahedron, angles 87 to 93°]", "I": "3 Na at 3.24 Å and 3 K at 3.46 Å"}, "lowest_mixture_of_other_formulas": [{"formula": "KI", "space_group": "Fm-3m", "share_of_atoms": 0.5, "formation_energy_eV_per_atom": -1.693, "structure_is_from": "the Materials Project"}, {"formula": "NaI", "space_group": "Fm-3m", "share_of_atoms": 0.5, "formation_energy_eV_per_atom": -1.472, "structure_is_from": "the Materials Project"}], "energy_above_that_mixture_meV_per_atom": 9}, "structure": {"cell": {"a": 4.712, "c": 23.468}, "sites": [["K", "3a", 0, 0, 0], ["Na", "3b", 0, 0, 0.5], ["I", "6c", 0, 0, 0.2419]], "relaxed_in": "r²SCAN+rVV10", "before_relaxation": {"source": "a calculated one from the Alexandria database", "space_group": "R-3m", "cell": {"a": 4.809, "c": 23.962}, "sites": [["K", "3a", 0, 0, 0], ["Na", "3b", 0, 0, 0.5], ["I", "6c", 0, 0, 0.2418]]}}, "notes_on_the_results": {"notes": ["Through its 6 I, Na shares edges with 6 Na. That count leaves out K.", "The relaxed crystal is itself among the listed phases, one from Alexandria.", "No moments survive from a start with parallel spins.", "The band gap is direct, at Γ."], "on_the_method": {"known_error": "On compounds with a large volume per atom in our tests, it missed measured formation enthalpies by 0.06 eV per atom and volumes by 1.7% on average. Its competing phases and elements may have used any of our builds. Put on one zero, their energies agreed within 0.13 meV per atom in nine of ten, but about one magnetic run in fifty ended in another state."}}, "run_times": {"relaxation_and_ground_state": ["The learned potential PET-MAD, first guess at the structure, which DFT may not use (4 atoms): 13 s on 4 vCPUs (AMD EPYC).", "Our DFT code, r²SCAN+rVV10 single point, 2 runs (4 atoms): 5 s (49 k-points) and 12 s (64 k-points, spin-polarised) on 4 vCPUs (Intel Xeon).", "Our DFT code, r²SCAN+rVV10 relaxation, 2 runs (4 atoms): 14 s (64 k-points, 5 steps) and 17 s (256 k-points, 2 steps) on 4 vCPUs (Intel Xeon).", "Our DFT code, r²SCAN+rVV10 single point with band energies, 2 runs (4 atoms, 64 k-points): 6 s (bands at 3 k-points) and 10 s (bands at 48 k-points) on 4 vCPUs (Intel Xeon).", "Our DFT code, r²SCAN+rVV10+SOC single point with band energies (4 atoms, 49 k-points, bands at 6 k-points): 10 s on 4 vCPUs (Intel Xeon).", "Our DFT code, r²SCAN+rVV10+SOC single point with band energies (4 atoms, 49 k-points, with a search for the band edges over many further k-points): 8 s on 16 vCPUs (Intel Xeon).", "Together these used 7.9 vCPU-minutes."]}}